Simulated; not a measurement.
{"material": "amorphous Si₀.₈Ta₀.₂O₂.₁ on 4H-SiC", "family": "amorphous insulators on GaN and silicon carbide", "design": {"channel": "4H-SiC", "host": "Si", "guest": "Ta", "share": 0.2, "nitrogen": 0}, "what": "one cell of amorphous Si₀.₈Ta₀.₂O₂.₁", "formula": "Ta8O84Si32", "method": "Quenched from the melt with the learned potential PET-MAD, which also gave the vibrations, and relaxed with its cell in r²SCAN (our DFT code). The gap with vibrations is from one snapshot, so its difference from the gap at rest is noisy. A gap is at Γ. It passes over one filled level for every 20 anions, and up to as many empty ones that are spread over fewer than ten atoms. The optical permittivity is from r²SCAN in VASP.", "check_against_measurements": {"summary": "Barriers for holes were compared with 18 photoemission values from three groups, mostly of simple oxides on GaN. A change of insulator within one group's values was 0.63 eV off, against 1.03 eV for predicting no change, but among the metal oxides alone it was hardly better than predicting no change. Barriers for electrons failed the same check (1.6 eV off, no better than no change), and oxynitrides, the interface's own dipole and the other properties are unchecked.", "properties": {"barrier for holes": {"bar": "missed, with an error in a change of 0.63 eV, where 0.5 was allowed and predicting no change gives 1.03", "least_change_taken_as_resolved": "0.65 eV"}}, "failed": {"barrier for electrons": "an error in a change of 1.63 eV, against a bar of 0.50 and 1.60 for predicting no change"}}, "known_limit": "Against 12 measured cases on GaN and SiC, ten of this method's conduction edges were within about 0.8 eV, as often high as low. MgO's was about 3 eV too low, and that of an oxide of Al and Ti 1.5 eV too high. So a change in the barrier for electrons between insulators was no better than predicting none.", "caveats": ["By our own rule, a cell is partly crystallised if its cations' strongest Bragg peak is over half a perfect crystal's. Glassy ones have 0.15 to 0.4 of it, and some lie between.", "The hybrid's gaps of these glasses can miss those of real films by about 2 eV either way. Silica's is 9.9 eV against a measured 8.9 (Afanas'ev and Stesmans, 2000), and MgO's barriers on GaN are 2.3 eV for holes and 0.1 for electrons, against a measured 1.2 and 2.8 (Supardan and colleagues, 2019)."], "quench_ps": 13.8, "partly_crystallised": false, "density_g_cm3": 3.163, "optical_permittivity_zz": 2.42, "gap_ev": {"r2scan": 4.84, "hse06": 6.039, "dielectric_dependent_pbe0": 8.483, "dielectric_dependent_pbe0_with_vibrations": 8.444}, "cations": {"Si": {"anions_around": 4.031, "median_bond_angstrom": 1.623}, "Ta": {"anions_around": 5.125, "median_bond_angstrom": 1.93}}, "largest_force_left_ev_angstrom": 0.044, "structure_from_learned_potential": {"lattice_angstrom": [[12.418, 0.0, 0.0], [0.0, 12.418, 0.0], [0.0, 0.0, 12.418]], "sites_fractional": [["Si", 0.7767, 0.6407, 0.5331], ["Si", 0.5417, 0.7295, 0.1963], ["O", 0.4582, 0.5606, 0.6059], ["Si", 0.6989, 0.3258, 0.9286], ["O", 0.8366, 0.6476, 0.4185], ["O", 0.8136, 0.3189, 0.8739], ["O", 0.8417, 0.5407, 0.5851], ["Ta", 0.5, 0.4369, 0.9309], ["Ta", 0.7277, 0.7411, 0.7615], ["O", 0.0251, 0.5103, 0.4448], ["Si", 0.2242, 0.3878, 0.2293], ["O", 0.4553, 0.3034, 0.9769], ["Si", 0.4449, 0.1694, 0.9775], ["O", 0.6481, 0.4444, 0.964], ["O", 0.6985, 0.2553, 0.0369], ["O", 0.4114, 0.875, 0.3513], ["Si", 0.5147, 0.8152, 0.4085], ["O", 0.2946, 0.9796, 0.796], ["O", 0.1163, 0.6677, 0.9143], ["Ta", 0.9695, 0.4776, 0.1406], ["O", 0.197, 0.6256, 0.457], ["O", 0.9444, 0.4552, 0.7487], ["O", 0.8884, 0.2152, 0.697], ["O", 0.0532, 0.5904, 0.094], ["O", 0.4494, 0.6358, 0.1925], ["Ta", 0.126, 0.6801, 0.7644], ["O", 0.3773, 0.0495, 0.232], ["O", 0.006, 0.7202, 0.7047], ["Si", 0.2181, 0.7676, 0.1533], ["O", 0.307, 0.4672, 0.1629], ["O", 0.9927, 0.1584, 0.325], ["Si", 0.0268, 0.9623, 0.9056], ["Si", 0.9493, 0.5942, 0.3786], ["O", 0.1608, 0.8372, 0.4569], ["O", 0.9003, 0.1669, 0.5064], ["Si", 0.1473, 0.727, 0.3907], ["O", 0.3369, 0.3787, 0.6693], ["O", 0.7079, 0.719, 0.9184], ["Si", 0.2984, 0.1427, 0.176], ["Si", 0.1566, 0.5, 0.4476], ["O", 0.2886, 0.8766, 0.1599], ["O", 0.8171, 0.8134, 0.132], ["O", 0.4161, 0.0712, 0.6476], ["Si", 0.8631, 0.931, 0.1044], ["O", 0.7016, 0.2298, 0.6339], ["Si", 0.4443, 0.445, 0.6678], ["O", 0.5438, 0.3664, 0.6362], ["Ta", 0.2152, 0.2892, 0.6077], ["O", 0.1057, 0.7896, 0.09], ["O", 0.8038, 0.1694, 0.2083], ["O", 0.1062, 0.0487, 0.9614], ["O", 0.6055, 0.9086, 0.4323], ["O", 0.4686, 0.4822, 0.7947], ["Si", 0.9235, 0.1172, 0.2239], ["O", 0.0844, 0.414, 0.8988], ["Si", 0.8337, 0.5046, 0.7089], ["O", 0.9169, 0.5181, 0.2766], ["O", 0.5887, 0.707, 0.7059], ["O", 0.1487, 0.9465, 0.6434], ["Si", 0.5435, 0.6577, 0.5891], ["Si", 0.3689, 0.0998, 0.5281], ["Si", 0.3448, 0.0945, 0.7563], ["O", 0.1132, 0.8792, 0.8493], ["Si", 0.8729, 0.2125, 0.8239], ["O", 0.4224, 0.1325, 0.8559], ["Ta", 0.7797, 0.6889, 0.0477], ["Si", 0.0454, 0.6971, 0.0176], ["O", 0.7566, 0.0053, 0.0682], ["O", 0.6425, 0.6909, 0.1257], ["O", 0.4942, 0.8521, 0.1659], ["O", 0.6482, 0.615, 0.5228], ["O", 0.7814, 0.7438, 0.6146], ["O", 0.2791, 0.2645, 0.2271], ["O", 0.1008, 0.4013, 0.1856], ["O", 0.2092, 0.7305, 0.2765], ["O", 0.8035, 0.61, 0.7798], ["O", 0.1047, 0.3223, 0.7113], ["O", 0.7293, 0.4282, 0.7142], ["O", 0.2413, 0.7776, 0.7282], ["O", 0.4866, 0.7534, 0.5192], ["O", 0.1359, 0.2494, 0.0229], ["Si", 0.0703, 0.4302, 0.7691], ["O", 0.5715, 0.7354, 0.3234], ["O", 0.2797, 0.0111, 0.4908], ["Ta", 0.609, 0.0561, 0.4019], ["Ta", 0.6831, 0.125, 0.1183], ["O", 0.0625, 0.0237, 0.4682], ["O", 0.2165, 0.4411, 0.3471], ["O", 0.9533, 0.9909, 0.802], ["O", 0.6131, 0.2998, 0.8279], ["O", 0.19, 0.4274, 0.5454], ["O", 0.9447, 0.929, 0.0026], ["O", 0.4757, 0.0975, 0.4502], ["O", 0.3433, 0.1529, 0.0546], ["O", 0.9855, 0.2187, 0.8876], ["O", 0.2759, 0.6701, 0.087], ["O", 0.7148, 0.1126, 0.4795], ["O", 0.5486, 0.1148, 0.0355], ["O", 0.7958, 0.1068, 0.851], ["O", 0.1802, 0.09, 0.1613], ["Si", 0.1628, 0.9553, 0.5138], ["Si", 0.3932, 0.917, 0.2265], ["O", 0.0236, 0.6997, 0.3565], ["O", 0.3227, 0.2184, 0.5168], ["O", 0.9466, 0.3592, 0.0468], ["O", 0.9072, 0.9853, 0.2153], ["Si", 0.8095, 0.1566, 0.6002], ["O", 0.7632, 0.8882, 0.7932], ["Si", 0.3601, 0.5769, 0.119], ["Si", 0.0374, 0.3116, 0.9635], ["Si", 0.0177, 0.1471, 0.4558], ["Si", 0.1036, 0.1289, 0.0633], ["O", 0.8357, 0.5521, 0.0833], ["O", 0.2541, 0.1785, 0.7207], ["O", 0.9232, 0.7167, 0.9836], ["O", 0.1435, 0.5327, 0.7333], ["O", 0.6129, 0.0894, 0.2522], ["Si", 0.2023, 0.9007, 0.7523], ["O", 0.9839, 0.1421, 0.1112], ["O", 0.4259, 0.5378, 0.0104], ["O", 0.108, 0.2242, 0.5083], ["Si", 0.8258, 0.0019, 0.7734], ["Si", 0.6499, 0.3271, 0.6986], ["O", 0.8015, 0.0337, 0.6501]]}, "structure_after_r2scan": {"lattice_angstrom": [[12.416, 0.181, -0.26], [0.181, 12.312, -0.253], [-0.26, -0.253, 12.686]], "sites_fractional": [["Si", 0.7843, 0.6188, 0.5325], ["Si", 0.5516, 0.7274, 0.1905], ["O", 0.4682, 0.5665, 0.6093], ["Si", 0.6921, 0.3214, 0.9302], ["O", 0.8394, 0.6254, 0.4209], ["O", 0.806, 0.3232, 0.8793], ["O", 0.846, 0.5162, 0.587], ["Ta", 0.4901, 0.4321, 0.9256], ["Ta", 0.7584, 0.7409, 0.7543], ["O", 0.0318, 0.5018, 0.4345], ["Si", 0.2349, 0.391, 0.2294], ["O", 0.4458, 0.2972, 0.9639], ["Si", 0.44, 0.1636, 0.9759], ["O", 0.6356, 0.4392, 0.9704], ["O", 0.6964, 0.2503, 0.0333], ["O", 0.4272, 0.8767, 0.3514], ["Si", 0.5333, 0.8119, 0.4044], ["O", 0.2873, 0.969, 0.7825], ["O", 0.1233, 0.6814, 0.925], ["Ta", 0.9765, 0.4803, 0.134], ["O", 0.197, 0.6243, 0.4582], ["O", 0.9309, 0.4281, 0.7572], ["O", 0.8765, 0.2232, 0.6939], ["O", 0.0644, 0.5897, 0.0954], ["O", 0.4646, 0.6304, 0.1835], ["Ta", 0.0799, 0.7035, 0.7849], ["O", 0.3873, 0.0506, 0.2308], ["O", 0.9401, 0.7462, 0.7687], ["Si", 0.2189, 0.7689, 0.1686], ["O", 0.3161, 0.4702, 0.1709], ["O", 0.9891, 0.1712, 0.3306], ["Si", 0.0206, 0.9675, 0.9075], ["Si", 0.952, 0.5853, 0.3725], ["O", 0.1529, 0.8365, 0.4611], ["O", 0.8978, 0.1713, 0.5095], ["Si", 0.1437, 0.7244, 0.3934], ["O", 0.3345, 0.3935, 0.6746], ["O", 0.7276, 0.7296, 0.91], ["Si", 0.3074, 0.1436, 0.1738], ["Si", 0.1633, 0.4969, 0.4448], ["O", 0.2879, 0.8771, 0.1778], ["O", 0.8232, 0.8209, 0.1293], ["O", 0.4158, 0.0599, 0.6513], ["Si", 0.8666, 0.9367, 0.1005], ["O", 0.6864, 0.2116, 0.6361], ["Si", 0.4447, 0.4541, 0.6693], ["O", 0.532, 0.3596, 0.6359], ["Ta", 0.2194, 0.2939, 0.6119], ["O", 0.1052, 0.7948, 0.1056], ["O", 0.8048, 0.1776, 0.2075], ["O", 0.1014, 0.049, 0.9696], ["O", 0.6227, 0.907, 0.4265], ["O", 0.4734, 0.49, 0.7949], ["Si", 0.9276, 0.1285, 0.2239], ["O", 0.0854, 0.4191, 0.9005], ["Si", 0.825, 0.4844, 0.7065], ["O", 0.9199, 0.5141, 0.2661], ["O", 0.6131, 0.7129, 0.6964], ["O", 0.1331, 0.9559, 0.6386], ["Si", 0.5586, 0.6566, 0.5876], ["Si", 0.3703, 0.0922, 0.5336], ["Si", 0.342, 0.0843, 0.7542], ["O", 0.1072, 0.8827, 0.846], ["Si", 0.8676, 0.2211, 0.8184], ["O", 0.4178, 0.1125, 0.8592], ["Ta", 0.7852, 0.6952, 0.0412], ["Si", 0.0525, 0.6993, 0.0291], ["O", 0.7559, 0.0097, 0.0679], ["O", 0.6494, 0.6957, 0.1155], ["O", 0.4959, 0.8491, 0.1655], ["O", 0.6555, 0.5976, 0.5213], ["O", 0.7991, 0.7269, 0.6079], ["O", 0.2938, 0.2677, 0.2255], ["O", 0.1116, 0.4035, 0.1823], ["O", 0.2076, 0.7292, 0.2858], ["O", 0.7956, 0.5916, 0.7761], ["O", 0.1166, 0.3385, 0.714], ["O", 0.7205, 0.4126, 0.7048], ["O", 0.1933, 0.7701, 0.7128], ["O", 0.5066, 0.7508, 0.5101], ["O", 0.1378, 0.2496, 0.0188], ["Si", 0.0588, 0.4359, 0.7747], ["O", 0.5864, 0.732, 0.3156], ["O", 0.2752, 0.0076, 0.4965], ["Ta", 0.6083, 0.0551, 0.4002], ["Ta", 0.6809, 0.1286, 0.1224], ["O", 0.0591, 0.0286, 0.4604], ["O", 0.2284, 0.4389, 0.3487], ["O", 0.9519, 0.9988, 0.8029], ["O", 0.6069, 0.2967, 0.8257], ["O", 0.1937, 0.4272, 0.5426], ["O", 0.9401, 0.9323, 0.997], ["O", 0.4749, 0.0854, 0.4577], ["O", 0.3435, 0.1491, 0.0534], ["O", 0.9858, 0.2248, 0.8768], ["O", 0.277, 0.6716, 0.0999], ["O", 0.7166, 0.1131, 0.476], ["O", 0.5462, 0.1152, 0.038], ["O", 0.7924, 0.1158, 0.8399], ["O", 0.1872, 0.0967, 0.1616], ["Si", 0.1565, 0.9588, 0.513], ["Si", 0.4007, 0.9165, 0.2305], ["O", 0.0199, 0.6944, 0.3569], ["O", 0.326, 0.2149, 0.527], ["O", 0.9517, 0.3612, 0.0396], ["O", 0.9194, 0.9954, 0.2065], ["Si", 0.8044, 0.1544, 0.5954], ["O", 0.7634, 0.8964, 0.7835], ["Si", 0.3642, 0.5749, 0.1204], ["Si", 0.0408, 0.3145, 0.9571], ["Si", 0.0135, 0.1544, 0.4586], ["Si", 0.1048, 0.136, 0.0682], ["O", 0.8451, 0.5562, 0.0741], ["O", 0.2572, 0.1784, 0.7207], ["O", 0.9311, 0.7178, 0.9906], ["O", 0.0917, 0.5566, 0.7409], ["O", 0.6179, 0.091, 0.2552], ["Si", 0.185, 0.9006, 0.7424], ["O", 0.9896, 0.1587, 0.1195], ["O", 0.4121, 0.5309, 0.0072], ["O", 0.1062, 0.2274, 0.5167], ["Si", 0.8246, 0.0071, 0.7657], ["Si", 0.6383, 0.3153, 0.698], ["O", 0.8103, 0.0315, 0.6422]]}, "run_times": ["r²SCAN and HSE06 on the channel's crystal in our DFT code (8 atoms): 8 s on 16 vCPUs (Intel Xeon).", "melt, quench and vibrations of the glass with PET-MAD, 6 runs (124 atoms): 1,035 to 2,204 s each on 4 vCPUs (AMD EPYC, Intel Xeon).", "r²SCAN relaxation of the glass in our DFT code, 6 runs (124 atoms): 179 to 843 s each on 16 vCPUs (AMD EPYC).", "levels of the glass in our DFT code, once with HSE06 and twice with dielectric-dependent PBE0, 6 runs (124 atoms): 319 to 1,192 s each on 16 vCPUs (AMD EPYC, Intel Xeon).", "melt and quench of the insulator on the channel with PET-MAD, 10 runs (273 atoms): 682 to 2,113 s each on 16 vCPUs (AMD EPYC, Intel Xeon).", "r²SCAN relaxation of the stack in our DFT code, 10 runs (369 atoms): 154 to 502 s each on 16 vCPUs (AMD EPYC, Intel Xeon)."]}